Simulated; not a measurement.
{"material": "amorphous W₆₁Si₁₇Zr₁₃Ti₉", "nominal_atomic_percent": {"Si": 17.0, "Ti": 9.0, "W": 61.0, "Zr": 13.0}, "how_its_cells_were_made": "The learned potential PET-MAD-S 1.6 cooled 6 melts of about 100 atoms (starting temperature 3000 to 3600 K) at 33 to 40 K/ps, with its pressure corrected to DFT's, to 45% of their starting temperature, and then to 300 K in a few ps. VASP, in r²SCAN at one k-point, without spin, then relaxed each glass's atoms and volume at 0 K. So fast a quench leaves more disorder than a real glass has, and the composition may really crystallise or unmix.", "cell": "Number 5 of 6. One cell's values scatter about the glass's.", "atoms_in_the_cell": {"Si": 17, "Ti": 9, "W": 61, "Zr": 13}, "structure": {"method": "A learned potential's quench, relaxed in r²SCAN by VASP.", "cubic_cell_side_angstrom": 11.839, "positions_angstrom": {"Si": [[8.15, 4.88, 4.13], [2.6, 10.27, 8.0], [10.13, 1.69, 1.09], [0.29, 10.41, 10.57], [7.12, 9.77, 3.01], [5.27, 3.67, 11.74], [3.48, 0.01, 11.66], [4.24, 6.65, 11.59], [6.46, 5.1, 8.04], [1.58, 7.16, 1.63], [1.86, 5.7, 8.4], [5.79, 8.59, 11.16], [5.48, 7.88, 4.83], [6.15, 0.84, 9.22], [1.47, 0.57, 3.96], [3.89, 9.71, 3.05], [9.05, 6.29, 11.12]], "Ti": [[0.33, 3.45, 0.49], [3.94, 1.9, 9.52], [1.29, 7.98, 9.83], [1.87, 5.58, 11.29], [2.9, 2.53, 11.81], [7.01, 1.02, 5.93], [4.27, 5.99, 6.56], [9.9, 9.18, 3.65], [8.14, 8.51, 9.93]], "W": [[4.42, 0.26, 7.25], [3.59, 5.19, 1.72], [9.69, 3.8, 11.34], [3.86, 7.63, 9.26], [11.22, 6.23, 0.64], [5.53, 5.63, 3.82], [7.2, 6.32, 6.06], [8.11, 11.69, 1.54], [1.93, 0.18, 9.68], [7.59, 2.61, 0.89], [7.04, 10.46, 7.93], [9.19, 8.35, 7.52], [7.32, 10.83, 10.76], [0.11, 9.88, 7.92], [6.57, 6.3, 10.47], [11.53, 7.02, 7.78], [7.49, 9.18, 5.58], [3.37, 4.32, 4.56], [9.82, 6.51, 5.67], [11.29, 0.76, 8.22], [3.54, 0.26, 2.36], [10.63, 8.24, 10.21], [9.7, 10.72, 9.31], [10.09, 10.91, 0.12], [11.65, 8.89, 0.79], [7.87, 7.31, 3.56], [10.01, 3.05, 8.83], [11.42, 5.41, 9.92], [10.71, 4.39, 4.58], [2.62, 10.51, 5.37], [1.28, 3.18, 9.45], [2.15, 7.97, 7.08], [11.57, 2.39, 3.03], [9.0, 5.84, 8.6], [5.31, 10.78, 4.99], [5.73, 1.07, 11.83], [5.43, 2.82, 7.33], [11.58, 11.07, 5.41], [1.05, 4.95, 2.84], [9.87, 4.47, 2.03], [4.97, 3.07, 2.32], [1.24, 2.94, 5.13], [8.33, 1.18, 8.17], [11.37, 7.01, 3.28], [6.33, 7.69, 8.2], [8.43, 3.85, 6.63], [8.7, 1.2, 10.8], [1.76, 0.86, 6.86], [1.2, 5.78, 5.69], [9.36, 10.88, 6.72], [11.56, 4.3, 7.21], [2.7, 3.5, 7.19], [8.6, 11.41, 4.29], [2.37, 2.64, 2.6], [0.07, 8.51, 5.51], [11.47, 1.24, 10.68], [5.55, 10.47, 1.03], [6.13, 3.41, 4.89], [10.73, 11.74, 2.92], [3.9, 1.55, 4.94], [4.57, 9.1, 6.85]], "Zr": [[1.0, 0.24, 1.05], [10.33, 1.73, 5.82], [7.18, 3.4, 9.83], [2.86, 7.34, 4.07], [6.14, 0.79, 3.14], [8.66, 2.34, 3.53], [5.45, 7.76, 1.95], [1.13, 9.73, 3.05], [2.95, 9.18, 0.31], [7.1, 5.28, 1.33], [4.16, 4.75, 9.5], [4.67, 10.45, 9.64], [8.44, 8.48, 0.93]]}}, "density": {"method": "The volume that VASP's r²SCAN gave after the learned potential's quench.", "known_error": "Against 31 measured amorphous metals it was 3% high on average, and its root-mean-square error in a change was 9%.", "g_per_cm3": 13.3}, "resistivity": {"method": "Calculated by the Kubo–Greenwood formula, in r²SCAN without spin, by our plane-wave PAW DFT code, at 500 eV on a shifted 3×3×3 mesh. The formula's delta function is broadened to a half-width of 0.1 eV at 1/e of its height. The conductivity is averaged over the axes. The structure is VASP's relaxed one, with no thermal motion, so the temperature enters only by the Fermi function. Spin–orbit coupling, localisation beyond the cell, and a real sample's impurities, voids and surfaces are left out.", "known_error": "It narrowly missed our bar on 93 measured amorphous metals with under 40% of Mn, Fe and Co. It was about 10% low on average, and the root-mean-square error of the logarithm was 26% (32% among films), against 53% for one constant. By a split made afterwards, the 71 that are based on transition metals give 21% against 28%, with 83% of clearly different pairs in the right order, where our bar is 85%. All ten that measure over 300 µΩ cm came out at 0.4 to 0.7 of that. Only one of the 93 held nitrogen, and none was a boride or phosphide of an early transition metal.", "cautions": ["Some of these results are doubtful; see the notes after them."], "at_300_k_microohm_cm": 175.0, "at_other_broadenings_microohm_cm": {"0.05 eV": 181.0, "0.2 eV": 167.0, "0.4 eV": 162.0}, "notes_on_the_results": {"cautions": ["In this cell, the program found no broadening at which the conductivity is level at 300 K.", "Among the checked alloys that were calculated at 100 to 200 µΩ cm, one constant did as well as this method (22%), so a small difference from another such alloy may not be real."]}}, "density_of_states": {"method": "Our sums over the same levels, in r²SCAN without spin, by our plane-wave PAW DFT code, each broadened by exp(−x²/s²) with s = 0.15 eV, and counting both spins.", "known_error": "It wasn't checked against measurements. A measured Sommerfeld coefficient is larger than the bare one, by the electrons' coupling to vibrations and spins.", "at_the_fermi_level_per_ev_and_atom": 0.64}, "run_times": ["r²SCAN ground state and Kubo–Greenwood sums in our DFT code (100 atoms): 250 s on 16 vCPUs (AMD EPYC)."]}